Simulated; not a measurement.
{"formula": "Tl2LaYSe4", "space_group": "P2/m", "property": "effective masses", "method": {"name": "r²SCAN+rVV10 without spin–orbit coupling or phonons, as the bare bands' conductivity masses, averaged over each edge's carriers at 300 K", "program": "The DFT code and BoltzTraP2 26.3.1", "known_error": "In our tests against HSE06 with spin–orbit coupling, r²SCAN's mean masses were 8% off for the electrons of 12 semiconductors and 13% off for the holes of nine, which were mostly too light."}, "notes": ["A carrier's mass is the harmonic mean over directions.", "The distance to the next band is the least at one k-point, among the states within 0.1 eV of the edge.", "Spin–orbit coupling on its heavy atoms can change the masses markedly.", "Coordinates of k are in the reciprocal axes of the conventional cell.", "The remaining notes are on the crystal's structure and ground state.", "The gap in r²SCAN+rVV10 is typically 20 to 30% too narrow, by our tests."], "values": {"electron_mass_mₑ": 0.92, "electron_masses_by_direction_mₑ": {"along a": 0.52, "along b": 0.94, "normal to the ab plane": 3.9}, "electron_density_of_states_mass_mₑ": 1.2, "effective_density_of_conduction_states_at_300_K_per_cm3": 3.3e+19, "conduction_bottom_at": "zone-boundary point k = (0.5, 0.5, −0.5)", "distance_to_the_next_conduction_band_eV": 0.09, "hole_mass_mₑ": 0.33, "hole_masses_by_direction_mₑ": {"normal to the ab plane": 0.21, "along a": 0.47, "along b": 0.47}, "hole_density_of_states_mass_mₑ": 0.34, "effective_density_of_valence_states_at_300_K_per_cm3": 5e+18, "valence_top_at": "zone-boundary point k = (0, 0, 0.5)", "distance_to_the_next_valence_band_eV": 0.74}, "structure": {"cell": {"a": 7.391, "b": 4.261, "c": 8.036, "beta": 107.77}, "sites": [["Tl", "1a", 0, 0, 0], ["Tl", "1e", 0.5, 0.5, 0], ["La", "1f", 0, 0.5, 0.5], ["Y", "1g", 0.5, 0, 0.5], ["Se", "2m", 0.249, 0, 0.7128], ["Se", "2n", 0.2745, 0.5, 0.2918]], "relaxed_in": "r²SCAN+rVV10", "starting_structure": "a calculated one from the Alexandria database"}, "ground_state": {"method": "r²SCAN+rVV10", "program": "dft", "energy_above_hull_meV_per_atom": 9, "magnetic_order": "none"}, "run_times": {"this_property": ["r²SCAN+rVV10 single point with band energies (8 atoms, 36 k-points, bands at 64 k-points): 14 s on 4 vCPUs (AMD EPYC).", "r²SCAN+rVV10 single point with band energies, 5 runs (8 atoms, 36 k-points): from 8 s (bands at 256 k-points) to 16 s (bands at 320 k-points) on 16 vCPUs, summing to 59 s.", "BoltzTraP2, band interpolation and Boltzmann transport (8 atoms, 4 bands, 674 irreducible k-points): 32 s on 4 vCPUs (AMD EPYC).", "Together these used 19 vCPU-minutes."]}}